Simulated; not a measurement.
{"series": "on θ-TaN(0001), with a full layer of NH in the places of the next N: first TaL₅ binds at N–H and loses L as HL; and in this step NH₃ replaces the grafted group's L with NH₂, releasing HL", "what_changes": "the ligand L", "about": "These values are gathered from the members' own records, and the series may have further members that aren't given here. A pair of members is compared in the methods that have both. The methods disagree on it if two put it in opposite orders, each by more than any stated margin, and it's otherwise too close to tell if one is within that margin. Signs are counted likewise. A percentage is null where the mean size is within the margin. Agreement between methods doesn't show that they're right.", "quantities": [{"quantity": "the adsorption energy, in eV", "methods_and_checks": ["Plane-wave PAW DFT on slabs in the DFT code, with no zero-point terms. A learned potential proposed the structures, r²SCAN+rVV10 converged them, and any other method is a single point on those. This sort of step missed our check against measurements. Against 4 measured apparent activation energies, of silanes with silica's OH and of water with Al–CH₃, with zero-point terms added, r²SCAN+rVV10 was off by 0.27 eV on average (31% of their mean size), and too low in 2. On the same structures the error was 0.26 eV (30%) in HSE06-D3(BJ), 0.28 eV (33%) in rev-vdW-DF2, 0.48 eV (56%) in RPBE. Of 5 differences over 0.3 eV between those cases, r²SCAN+rVV10 had the right sign in 3, and was off by 0.45 eV (55%) on average. One reference was measured in supercritical CO₂, and one is our slope through two measured rates. No barrier of a metal precursor, or on a nitride, was checked. As a rough test of energies, one molecule's ligand exchanges in r²SCAN+rVV10 released this share of a whole cycle's measured heat, which includes the film's condensation: 72% for Al₂O₃. RPBE has no dispersion term, so can put a state that dispersion binds, as it does a large adsorbed molecule, far too high. The methods' agreement is therefore also counted without it."], "members": [{"member": "Cl", "note": "Its own record lists a doubt.", "r²SCAN+rVV10": -0.59, "rev-vdW-DF2": -0.5, "RPBE": -0.11}, {"member": "F", "note": "Its own record lists a doubt.", "r²SCAN+rVV10": -0.82, "rev-vdW-DF2": -0.69, "RPBE": -0.34}, {"member": "NMe₂", "note": "Its own record lists a doubt.", "r²SCAN+rVV10": -0.27, "rev-vdW-DF2": -0.22, "RPBE": 0.15}], "agreement": {"margin": 0.03, "all methods but RPBE": {"on_each_member's_sign": {"agree": 3, "disagree": 0}, "on_each_pair's_order": {"agree": 3, "disagree": 0}}, "all methods": {"on_each_member's_sign": {"agree": 2, "disagree": 1}, "on_each_pair's_order": {"agree": 3, "disagree": 0}}, "rev-vdW-DF2 against r²SCAN+rVV10": {"on_each_member's_sign": {"agree": 3, "disagree": 0}, "on_each_pair's_order": {"agree": 3, "disagree": 0}, "mean_difference": 0.09, "mean_absolute_difference_as_percent_of_the_mean_size": 16.1, "mean_absolute_difference_in_changes_between_members_as_percent_of_their_mean_size": 14.5}, "RPBE against r²SCAN+rVV10": {"on_each_member's_sign": {"agree": 2, "disagree": 1}, "on_each_pair's_order": {"agree": 3, "disagree": 0}, "mean_difference": 0.46, "mean_absolute_difference_as_percent_of_the_mean_size": 82.1, "mean_absolute_difference_in_changes_between_members_as_percent_of_their_mean_size": 10.9}}}, {"quantity": "the reaction energy, in eV", "methods_and_checks": ["Plane-wave PAW DFT on slabs in the DFT code, with no zero-point terms. A learned potential proposed the structures, r²SCAN+rVV10 converged them, and any other method is a single point on those. This sort of step missed our check against measurements. Against 4 measured apparent activation energies, of silanes with silica's OH and of water with Al–CH₃, with zero-point terms added, r²SCAN+rVV10 was off by 0.27 eV on average (31% of their mean size), and too low in 2. On the same structures the error was 0.26 eV (30%) in HSE06-D3(BJ), 0.28 eV (33%) in rev-vdW-DF2, 0.48 eV (56%) in RPBE. Of 5 differences over 0.3 eV between those cases, r²SCAN+rVV10 had the right sign in 3, and was off by 0.45 eV (55%) on average. One reference was measured in supercritical CO₂, and one is our slope through two measured rates. No barrier of a metal precursor, or on a nitride, was checked. As a rough test of energies, one molecule's ligand exchanges in r²SCAN+rVV10 released this share of a whole cycle's measured heat, which includes the film's condensation: 72% for Al₂O₃. RPBE has no dispersion term, so can put a state that dispersion binds, as it does a large adsorbed molecule, far too high. The methods' agreement is therefore also counted without it."], "members": [{"member": "Cl", "note": "Its own record lists a doubt.", "r²SCAN+rVV10": 0.65, "rev-vdW-DF2": 0.63, "RPBE": 0.65}, {"member": "F", "note": "Its own record lists a doubt.", "r²SCAN+rVV10": 1.05, "rev-vdW-DF2": 0.98, "RPBE": 1.11}, {"member": "NMe₂", "note": "Its own record lists a doubt.", "r²SCAN+rVV10": -0.18, "rev-vdW-DF2": -0.17, "RPBE": -0.77}], "agreement": {"margin": 0.03, "all methods but RPBE": {"on_each_member's_sign": {"agree": 3, "disagree": 0}, "on_each_pair's_order": {"agree": 3, "disagree": 0}}, "all methods": {"on_each_member's_sign": {"agree": 3, "disagree": 0}, "on_each_pair's_order": {"agree": 3, "disagree": 0}}, "rev-vdW-DF2 against r²SCAN+rVV10": {"on_each_member's_sign": {"agree": 3, "disagree": 0}, "on_each_pair's_order": {"agree": 3, "disagree": 0}, "mean_difference": -0.0267, "mean_absolute_difference_as_percent_of_the_mean_size": 5.3, "mean_absolute_difference_in_changes_between_members_as_percent_of_their_mean_size": 6.5}, "RPBE against r²SCAN+rVV10": {"on_each_member's_sign": {"agree": 3, "disagree": 0}, "on_each_pair's_order": {"agree": 3, "disagree": 0}, "mean_difference": -0.177, "mean_absolute_difference_as_percent_of_the_mean_size": 34.6, "mean_absolute_difference_in_changes_between_members_as_percent_of_their_mean_size": 52.8}}}]}